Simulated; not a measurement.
{"formula": "Sr3Ca3Pd4", "space_group": "Amm2", "property": "orbital make-up of the electronic states", "method": {"name": "r²SCAN, with Löwdin's projections of the states", "program": "our DFT code", "known_error": "In our tests on 61 crystals, our DFT code and VASP agreed within 0.05 eV on a centre and 1 point on a share nine times in ten, but another choice of orbitals often changes a share by 10 to 60% of itself, and typically moves a centre by 0.1 eV, or by 0.3 for an early metal's d and 0.7 for a metal's p."}, "notes": ["Our DFT code projects the states on free atoms' orbitals, made orthogonal by Löwdin's method, and our own script averages over energy, so counts and shares are approximate.", "A shell's centre is the mean energy of the middle 80% of its filled states, over all its element's atoms, and its marks are the means around their 10% and 90% points. Its count includes its share of the bonds, so a formally empty shell has one too.", "Energies are from the Fermi level, and states are counted down to −12 eV. A shell may have gaps between its marks, so its centre is a mean and needn't be a level. Weight in a distant band can pull a mark far out, and the centre too.", "Densities of states are of both spins, and are converged to about 5%, except beside narrow peaks and in dips. Those at the Fermi level are averaged over about 0.1 eV, so beside a steep edge they take in its tail.", "The rest of the states lies in shells that aren't named, such as most elements' outer s, or in no orbital, as between the atoms. Most metals' empty p shells aren't projected on, so their neighbours' counts and shares take in part of that weight.", "The empty d shells of Sr and Ca are projected on for the shares, and not for the counts.", "The d shells of Sr and Ca are wide enough to take in part of the neighbours' states, so their weight at the Fermi level can be too high."], "values": {"filled_shells": {"Pd 4d": {"electrons_per_atom": 9.7, "centre_eV": -2.61, "lower_mark_eV": -3.2, "upper_mark_eV": -1.9}}, "states_at_the_fermi_level_per_eV_per_atom": 0.26, "mean_states_per_eV_per_atom_in_ranges_from_the_fermi_level": {"−1.5 to 0 eV": 0.47, "−0.3 to 0 eV": 0.37, "0 to 0.3 eV": 0.29, "0 to 1.5 eV": 0.63}, "shares_at_the_fermi_level_percent": {"Sr 4d": 38, "Ca 3d": 21, "Pd 4d": 8, "the rest": 32}, "states_at_the_fermi_level_per_eV_per_atom_of_its_element": {"Sr 4d": 0.33, "Ca 3d": 0.18, "Pd 4d": 0.054}}, "structure": {"cell": {"a": 4.276, "b": 11.335, "c": 11.378}, "sites": [["Sr", "2a", 0, 0, 0], ["Sr", "4e", 0.5, 0.2475, 0.4066], ["Ca", "2a", 0, 0, 0.3172], ["Ca", "4d", 0, 0.1565, 0.6567], ["Pd", "2b", 0.5, 0, 0.5306], ["Pd", "2b", 0.5, 0, 0.7747], ["Pd", "4e", 0.5, 0.126, 0.1634]], "relaxed_in": "r²SCAN", "starting_structure": "a calculated one from the Alexandria database"}, "ground_state": {"method": "r²SCAN", "program": "our DFT code", "energy_above_hull_meV_per_atom": 64, "magnetic_order": "none"}, "notes_on_the_results": {"notes": ["Within 1.5 eV of the Fermi level the density of states, per eV and atom and averaged over about 0.1 eV, is highest (1.00) at the upper end of that range. Within 1.5 eV of the Fermi level it is lowest (0.23) at +0.10 eV."]}, "run_times": {"this_property": ["Our DFT code, r²SCAN single point with density of states, 2 runs (10 atoms, 200 k-points, 960-point k-mesh for the density of states): 51 to 59 s each on 16 vCPUs (AMD EPYC).", "Of these, the runs added for the analysis of the shells (methods run: r²SCAN) used 14 vCPU-minutes.", "Of these, the runs added for the analysis of the Fermi level (methods run: r²SCAN) used 16 vCPU-minutes.", "A calculation may also rest on runs that weren't added for it."]}}